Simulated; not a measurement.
{"formula": "CaY4Se5", "space_group": "I4/m", "property": "electric field gradients and quadrupole couplings", "method": {"name": "r²SCAN", "program": "dft", "known_error": "In our tests on 74 crystals, 83 quadrupole couplings of various elements lay typically 10% from the measured ones, and within 25% four times in five, though small ones can be far off."}, "notes": ["The gradients are for atoms at rest. Vzz is the tensor's principal value of largest size. A coupling is the size of eQVzz/h, for the isotope's tabulated quadrupole moment Q (Stone, IAEA, INDC(NDS)-0833, 2021). A site's number counts its element's sites in the structure's order."], "caution": "Some of these results are doubtful; see the notes after them.", "structure": {"cell": {"a": 9.146, "c": 5.774}, "sites": [["Ca", "2a", 0, 0, 0], ["Y", "8h", 0.1998, 0.3984, 0], ["Se", "2b", 0, 0, 0.5], ["Se", "8h", 0.0989, 0.6996, 0]], "relaxed_in": "r²SCAN", "starting_structure": "a calculated one from the Alexandria database"}, "values": {"sites": {"Ca": {"Vzz_1e21_V_per_m2": -0.39, "asymmetry": 0.0, "Vzz_axis": "along c (towards a neighbouring Se)", "isotope": "43Ca", "quadrupole_coupling_size_MHz": 0.386, "highest_NQR_line_MHz": 0.083}, "Y": {"Vzz_1e21_V_per_m2": null}, "Se1": {"Vzz_1e21_V_per_m2": -3.64, "asymmetry": 0.0}, "Se2": {"Vzz_1e21_V_per_m2": -1.13, "asymmetry": 0.33}}}, "ground_state": {"method": "r²SCAN", "program": "dft", "energy_above_hull_meV_per_atom": 12, "magnetic_order": "none"}, "notes_on_the_results": {"notes": ["In 10²¹ V/m², Vzz comes out as −0.34 (asymmetry 0.26) at Y. That isn't given as a value, since it changes much with the k-points.", "At Se1 and Se2, a coarser mesh of k-points may change the gradient by up to a quarter, or by 0.04 × 10²¹ V/m² where it is small.", "The remaining notes are on the crystal's structure and ground state.", "Another structure of this formula, one built by analogy with a form of SmY₄Se₅, in space group R-3m, lies 9 meV per atom below the crystal."]}, "run_times": {"this_property": ["r²SCAN single point with electric field gradients, 2 runs (10 atoms): 10 s (768 k-points) and 22 s (2,048 k-points) on 16 vCPUs (AMD EPYC)."]}}